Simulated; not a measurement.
{"formula": "LiLa2SbO6", "space_group": "P2_1/c", "property": "Seebeck coefficient against doping and temperature", "of": {"carriers": "holes"}, "method": {"name": "Boltzmann equation at a constant relaxation time, on HSE06's bands with spin–orbit coupling, as our own script fitted them to its levels and r²SCAN's", "program": "The DFT code and BoltzTraP2 26.3.1", "known_error": "In our only tests with gaps over 1 eV in r²SCAN, on three oxides and TiCoSb, whose gaps reach 2.2 eV, it fell short of all 14 measured coefficients, typically by a third."}, "notes": ["BoltzTraP2 interpolated the bands from 162 k-points that symmetry leaves distinct, and misses further points near the edges by about 3 meV.", "Each mass is that of one parabolic band with as many holes and the same conductivity or Seebeck coefficient.", "The values without an axis are for grains of all orientations side by side. In so low a symmetry the axes are the conductivity's principal ones, which are found anew at each doping and temperature.", "While one sign of carrier conducts, the coefficient depends on how the relaxation time changes with energy, and not on its length. The second set of values has scattering in proportion to the density of states, which in doped crystals missed measurements by more, nearly always falling short, and sometimes had the wrong sign.", "Doping only moves the Fermi level in the static crystal's bands, which is crude at 10²¹ per cm³. Phonon drag and polarons are left out, and whether the crystal can be so doped or so heated isn't calculated.", "The remaining notes are on the crystal's structure and ground state.", "The gap in r²SCAN is typically 20 to 30% too narrow, by our tests."], "caution": "Some of these results are doubtful; see the notes after them.", "structure": {"cell": {"a": 5.625, "b": 5.734, "c": 9.744, "beta": 125.01}, "sites": [["Li", "2a", 0, 0, 0], ["La", "4e", 0.2383, 0.0452, 0.749], ["Sb", "2d", 0.5, 0, 0.5], ["O", "4e", 0.1725, 0.1969, 0.4549], ["O", "4e", 0.2566, 0.718, 0.4507], ["O", "4e", 0.349, 0.0264, 0.2598]], "relaxed_in": "r²SCAN", "starting_structure": "a measured one from the Crystallography Open Database"}, "values": {"net_doping_per_cm3": [1e+18, 1e+19, 1e+20, 1e+21], "seebeck_coefficient_microvolt_per_K": {"300 K": [714, 516, 328, 165], "600 K": [812, 614, 416, 222], "900 K": [849, 651, 452, 255]}, "seebeck_coefficient_with_scattering_by_density_of_states_microvolt_per_K": {"300 K": [561, 364, 175, 38], "600 K": [707, 509, 313, 133], "900 K": [778, 580, 382, 192]}, "seebeck_coefficient_by_axis_microvolt_per_K": {"best conducting": {"300 K": [714, 517, 328, 164], "600 K": [808, 610, 412, 217], "900 K": [843, 645, 447, 248]}, "second": {"300 K": [696, 498, 310, 164], "600 K": [827, 628, 431, 240], "900 K": [861, 663, 465, 267]}, "third": {"300 K": [738, 540, 350, 170], "600 K": [801, 603, 404, 207], "900 K": [843, 644, 446, 249]}}, "conductivity_over_relaxation_time_1e18_per_ohm_m_s": {"300 K": [0.0083, 0.082, 0.79, 6.4], "600 K": [0.0046, 0.046, 0.46, 4.2], "900 K": [0.0033, 0.033, 0.33, 3.1]}, "conductivity_over_relaxation_time_by_axis_1e18_per_ohm_m_s": {"best conducting": {"300 K": [0.012, 0.12, 1.1, 9.1], "600 K": [0.0065, 0.065, 0.64, 5.8], "900 K": [0.0045, 0.045, 0.45, 4.2]}, "second": {"300 K": [0.0076, 0.076, 0.71, 5.3], "600 K": [0.0043, 0.042, 0.42, 3.9], "900 K": [0.0032, 0.032, 0.32, 3.1]}, "third": {"300 K": [0.0054, 0.054, 0.53, 4.7], "600 K": [0.0032, 0.032, 0.32, 2.8], "900 K": [0.0022, 0.022, 0.21, 2.0]}}, "fermi_level_below_the_valence_band_top_eV": {"300 K": [-0.13, -0.08, -0.01, 0.06], "600 K": [-0.36, -0.24, -0.12, 0.0], "900 K": [-0.61, -0.43, -0.25, -0.07]}, "conductivity_mass_in_electron_masses": {"300 K": [3.4, 3.4, 3.6, 4.4], "600 K": [6.1, 6.1, 6.1, 6.7], "900 K": [8.6, 8.6, 8.6, 9.1]}, "seebeck_mass_in_electron_masses": {"300 K": [5.5, 5.5, 5.9, 7.1], "600 K": [5.9, 5.9, 5.9, 5.8], "900 K": [5.2, 5.2, 5.2, 5.1]}, "highest_power_factor_over_relaxation_time_1e10_W_per_m_K2_s": {"300 K": 17, "600 K": 21, "900 K": 20}, "doping_at_that_power_factor_per_cm3": {"300 K": 1e+21, "600 K": 1e+21, "900 K": 1e+21}, "seebeck_coefficient_at_that_power_factor_microvolt_per_K": {"300 K": 165, "600 K": 222, "900 K": 255}, "gap_of_these_bands_eV": 6.0}, "ground_state": {"method": "r²SCAN", "program": "dft", "energy_above_hull_meV_per_atom": 0, "magnetic_order": "none"}, "notes_on_the_results": {"notes": ["The bands are r²SCAN's, corrected by a fit to HSE06's own levels at 50 k-points. Near the edges the fit misses a point that is left out of it by about 12 meV, on average.", "The bands have a gap of 6.00 eV, against a gap of 4.93 eV in r²SCAN with spin–orbit coupling. HSE06 places f bands only roughly, so these results would be unreliable if the narrow f bands of La lay near a band edge, which this calculation doesn't tell.", "Within 0.3 eV of their top, the valence bands have maxima at the zone-boundary point k = (0.5, 0, 0) (one valley), at the zone-boundary point k = (0.5, 0.5, −0.5) (one valley, shared by 2 bands, 0.05 eV lower), at the zone-boundary point k = (0.5, 0, 0) (one valley, 0.12 eV lower), at a point near k = (0.44, 0, −0.15) (2 valleys, 0.16 eV lower) and further off at other points. Here k is in the reciprocal axes of the conventional cell. Valleys with a barrier of under 15 meV between them count as one.", "The highest power factor is sought among the dopings of 10¹⁷ to 10²¹ per cm³ that give the coefficient the carriers' own sign, and leave the Fermi level within 0.5 eV of the gap. At 300, 600 and 900 K it is still rising at one of those limits."]}, "run_times": {"this_property": ["r²SCAN+SOC single point with band energies, 6 runs (20 atoms, 36 k-points): from 15 s (bands at 8 k-points) to 47 s (bands at 72 k-points) on 16 vCPUs (AMD EPYC), summing to 3.0 min.", "Gaussian-process model of a hybrid's correction to the bands, 4 runs: 1 to 3 s each on 4 vCPUs, summing to 9 s.", "HSE06+SOC single point with band energies, 4 runs (20 atoms, 18 k-points, light settings): from 1.8 min (bands at 9 k-points) to 2.8 min (bands at 12 k-points) on 16 vCPUs, summing to 9.1 min.", "BoltzTraP2, band interpolation and Boltzmann transport (20 atoms, 22 bands, 162 irreducible k-points): 6 s on 4 vCPUs (Intel Xeon).", "BoltzTraP2, band interpolation and search for valleys (20 atoms, 22 bands, 162 irreducible k-points): 2 s on 4 vCPUs (Intel Xeon).", "Together these used 3.2 vCPU-hours."]}}